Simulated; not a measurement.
{"material": "amorphous LaAlO₃", "defect": "As in place of O", "method": "These results are calculated by density functional theory, in the hybrid HSE06 unless a key names another functional. The film is modelled by 6 periodic cells, with no surface, which were chosen from 8 for a low energy and a wide gap. First the learned potential PET-MAD-S 1.6 quenched them from the melt at about 60 K/ps, with springs to keep hot anions from pairing. r²SCAN then aged each by keeping whichever of over 100 local disturbances lowered it, and r²SCAN+rVV10 relaxed it to zero stress. Plain r²SCAN then relaxed its atoms once more. Each site is a random O atom of a cell. The film only relaxes about the defect, and isn't melted or annealed with it, so an impurity that was there during growth may be bonded otherwise. Our plane-wave PAW DFT code relaxed each charge at fixed volume and spin, first in r²SCAN (500 eV) from distorted starts and from the neighbouring charges' structures, and then in HSE06 (450 eV) from the best of those, at the k-point (¼, ¼, ¼), with Γ too for the band edges. Spin–orbit coupling and zero-point motion are left out. Charged cells have Kumagai and Oba's correction, and vertical levels that of Gake et al., both in our own code, with the film's dielectric constants from perturbation theory in r²SCAN, at Γ in one to three of its cells.", "known_error": "In our tests, mostly on vacancies, H and main-group guests in oxides and nitrides, a site's thermodynamic level in HSE06 moved by 0.05 eV in VASP at the same structures (root mean square), by 0.2 in a cell four times as large, and by 0.2 with 60% more starts, which moved a mean of six sites by 0.1. Most hardly moved, and a few by 1 eV or more. Those starts moved HSE06's vertical levels by 0.4 eV, and formation energies in both HSE06 and r²SCAN by 0.2, apart from two sites in Si₃N₄. Where we compared them, HSE06's gaps of such cells lay from about 1.5 eV under measured ones (SiO₂ and AlN) to about 1 over (Nb₂O₅), so whether a level near an edge is in a real film's gap isn't settled.", "check_against_measurements": "In HSE06, eleven vertical levels in amorphous oxides were 0.9 eV from measured absorption, photoemission and detrapping energies (root mean square), which misses our bar of 0.6, though an absorption also has the attraction that these leave out. The error in a change was 1.2 eV, against 2.1 for predicting none. HSE06's thermodynamic levels in two silicate glasses failed against redox potentials in melts: under 80% of pairs were in order, and changes were worse than predicting none. A melt compensates each charge and these cells don't, and the errors follow the defect's charge, by about 1 eV for each unit.", "definitions": "A level is the Fermi level at which two relaxed charges are equal in energy, whatever barrier lies between them. A vertical level keeps the atoms of its first charge, and has no attraction between electron and hole. Each method's edges are its own highest filled and lowest empty levels of the same cell with nothing added. They can be tail states, and they and the film's own traps can lie on the miscoordinated atoms that a fast quench leaves. U is the level at which a charge gains an electron less that at which it loses one. It is given only at sites where every carrier is on or beside the defect, so its mean needn't be the difference of the mean levels. A carrier counts as spread if under about half of it lies in a sphere of 15 atoms' volume. So small a cell can't hold a shallow, hydrogen-like state. A state with no unpaired electron is spin-restricted. Each method has its own state of each charge, which is the lowest that it found, except that one with a spread carrier has to be 0.7 eV lower to count, and one with a carrier trapped elsewhere 0.5 eV. Charges that weren't tried can be lower, as the film itself can trap further carriers. A bond is any contact within 0.45 Å of the covalent radii's sum that no third atom bridges at over 80°. Formation energies have the Fermi level at the method's own valence edge, and exchange atoms with black As and O₂ molecules. They leave out what the glass itself gained, where undoing the defect shows a gain. An atom's spin or share is that in its Voronoi cell.", "charges_tried": ["+1", "0", "−1"], "site": "5 of 6", "place_angstrom": [4.32, 0.97, 5.65], "bonds_of_the_O_that_was_there_in_r2scan": "La at 2.29, La at 2.38, La at 2.49, La at 2.70 Å", "the_host_cells_atoms_by_number_of_bonds_in_r2scan": {"Al": {"4": 17, "5": 4}, "La": {"5": 2, "6": 3, "7": 13, "8": 3}, "O": {"3": 23, "4": 38, "5": 2}}, "structure_before_relaxing_made_from_the_r2scan_host": {"lattice_angstrom": [[12.096, -0.073, 0.108], [-0.079, 11.02, -0.047], [0.104, -0.046, 11.244]], "positions_angstrom": {"Al1": [0.77, 8.32, 5.55], "Al2": [2.89, 8.77, 4.11], "Al3": [4.6, 5.72, 1.09], "Al4": [5.71, 1.34, 2.55], "Al5": [9.34, 0.6, 2.74], "Al6": [5.94, 9.63, 8.11], "Al7": [11.64, 0.06, 6.78], "Al8": [9.26, 5.46, 4.61], "Al9": [7.1, 4.08, 8.03], "Al10": [11.42, 5.72, 6.35], "Al11": [1.93, 6.3, 7.54], "Al12": [6.08, 7.78, 10.46], "Al13": [5.08, 6.49, 6.6], "Al14": [11.59, 6.5, 3.32], "Al15": [3.02, 8.82, 7.15], "Al16": [7.51, 5.33, 10.33], "Al17": [8.92, 10.6, 7.87], "Al18": [7.37, 9.77, 1.69], "Al19": [12.08, 1.27, 9.54], "Al20": [9.85, -0.16, 10.96], "Al21": [2.77, 9.16, 10.23], "La22": [2.31, 1.0, 4.18], "La23": [10.64, 4.57, 9.66], "La24": [2.7, 2.01, 0.45], "La25": [9.86, 9.1, 4.39], "La26": [9.48, 7.28, 0.85], "La27": [8.74, 2.22, 5.39], "La28": [1.43, 6.04, 11.43], "La29": [11.6, 3.18, 2.11], "La30": [7.63, 3.83, 2.19], "La31": [2.76, 5.39, 3.71], "La32": [8.23, 7.25, 7.61], "La33": [3.66, 0.78, 8.26], "La34": [4.22, 4.38, 9.4], "La35": [6.47, 6.92, 3.92], "La36": [6.75, 1.45, 10.27], "La37": [4.19, 9.48, 1.5], "La38": [0.3, 10.07, 1.31], "La39": [5.9, 10.49, 5.09], "La40": [1.32, 3.11, 7.17], "La41": [5.02, 3.24, 5.57], "La42": [11.62, 8.39, 9.1], "O43": [11.49, 2.68, 8.63], "O44": [7.3, 10.29, 7.16], "O45": [4.6, 9.65, 7.0], "O46": [2.32, 9.49, 5.63], "O47": [11.35, 8.01, 2.48], "O48": [9.45, 2.34, 2.91], "O49": [8.75, 7.04, 5.16], "O50": [3.62, 3.14, 7.52], "O51": [7.16, 2.69, 7.01], "O52": [4.24, 8.27, 10.6], "O53": [6.11, 10.66, 2.53], "O54": [11.71, 9.58, 5.78], "O55": [2.76, 3.28, 4.66], "O56": [4.47, 2.16, 10.04], "O57": [4.62, 8.75, 3.91], "O58": [11.27, 0.91, 11.1], "O59": [-0.23, -0.1, 8.42], "O60": [3.54, 6.91, 1.84], "O61": [8.41, 5.06, 8.61], "O62": [12.29, 3.92, 11.41], "O63": [11.53, 6.98, 5.07], "O64": [2.51, 9.65, 8.6], "O65": [7.77, 4.57, 4.43], "O66": [1.98, 5.44, 9.04], "O67": [6.65, 3.78, 9.73], "O68": [1.1, 1.65, 2.17], "O69": [12.77, 1.2, 6.09], "O70": [11.29, 6.51, 10.73], "O71": [5.56, -0.17, 9.3], "O72": [1.31, 8.35, 10.8], "O73": [10.83, -0.25, 2.89], "O74": [5.66, 6.04, -0.34], "O75": [2.19, 9.79, 2.88], "O76": [5.73, 5.24, 2.34], "O77": [1.04, 5.3, 6.37], "O78": [2.63, 10.62, 0.06], "O79": [8.4, 11.07, 4.15], "O80": [8.85, 0.26, 9.56], "O81": [6.43, 9.0, 0.47], "O82": [10.46, 9.27, 11.1], "O83": [8.1, 8.48, 2.64], "O84": [10.34, 4.51, 5.63], "O85": [10.87, 6.28, 7.9], "O86": [10.03, 5.63, 3.01], "O87": [1.72, 1.71, 9.43], "O88": [9.61, 9.0, 7.96], "O89": [6.29, 7.61, 6.07], "O90": [1.84, 7.41, 4.37], "O91": [8.64, 4.79, 0.24], "O92": [3.54, 7.05, 7.26], "O93": [5.81, 5.16, 7.52], "O94": [4.0, 1.18, 2.36], "O95": [3.38, 4.54, 0.5], "O96": [6.25, 8.08, 8.74], "O97": [9.91, 0.51, 6.69], "O98": [7.94, 7.06, 10.34], "O99": [1.18, 7.84, 7.22], "O100": [4.66, 5.67, 5.09], "O101": [8.62, 0.02, 1.17], "O102": [6.44, 2.14, 1.2], "O103": [12.73, 5.33, 2.68], "O104": [6.43, 2.05, 4.0], "As105": [4.32, 0.97, 5.65]}}, "gap_in_hse06_ev": 5.19, "gap_in_r2scan_ev": 4.09, "levels": [{"charges": "+1/0", "above_valence_edge_in_hse06_ev": 3.06, "below_conduction_edge_in_hse06_ev": 2.14, "above_valence_edge_in_r2scan_ev": 2.25}, {"charges": "0/−1", "above_valence_edge_in_hse06_ev": 2.78, "below_conduction_edge_in_hse06_ev": 2.41, "above_valence_edge_in_r2scan_ev": 2.03}, {"charges": "+1/−1", "above_valence_edge_in_hse06_ev": 2.92, "below_conduction_edge_in_hse06_ev": 2.28, "above_valence_edge_in_r2scan_ev": 2.14}], "vertical_levels": [{"from_charge": "0", "to_charge": "+1", "above_valence_edge_in_hse06_ev": 0.96, "below_conduction_edge_in_hse06_ev": 4.23}, {"from_charge": "0", "to_charge": "−1", "above_valence_edge_in_hse06_ev": 3.69, "below_conduction_edge_in_hse06_ev": 1.5}, {"from_charge": "−1", "to_charge": "0", "above_valence_edge_in_hse06_ev": 1.91, "below_conduction_edge_in_hse06_ev": 3.28}], "u_by_charge_in_hse06_ev": {"0": -0.27}, "states_in_hse06": [{"charge": "+1", "unpaired_electrons": 0, "carriers": "on or beside the defect", "lowest_of_the_charges_tried_at_fermi_levels": "below 2.92 eV", "formation_energy_in_r2scan_ev": 3.59, "correction_included_in_hse06_ev": 0.23, "bonds_of_the_added_As": "O at 1.91, La at 2.94, La at 2.99, La at 3.10, La at 3.36 Å", "new_bonds_between_anions": ["O55–As105 at 1.91 Å"], "other_minima": [{"uncorrected_energy_over_this_in_hse06_ev": 0.23, "unpaired_electrons": 0}], "unpaired_electrons_tried_in_either_method": [0, 2], "starts": {"HSE06": 2, "r²SCAN": 17}, "largest_force_ev_per_angstrom": 0.016, "relaxed_positions_of_atoms_that_moved_over_0.15_angstrom": {"Al2": [2.89, 8.73, 3.96], "Al3": [4.65, 5.49, 1.12], "Al4": [5.98, 1.4, 2.37], "Al5": [9.56, 0.52, 2.97], "Al6": [5.79, 9.64, 8.23], "Al7": [11.53, -0.01, 6.87], "Al8": [9.15, 5.56, 4.71], "Al9": [7.27, 4.2, 8.01], "Al11": [2.17, 6.03, 7.46], "Al13": [5.19, 6.58, 6.47], "Al17": [8.83, 10.5, 8.13], "Al18": [7.46, 9.74, 1.82], "Al21": [2.77, 8.98, 10.32], "La22": [1.32, 0.59, 4.11], "La24": [2.69, 2.19, 0.42], "La25": [9.91, 8.9, 4.38], "La27": [9.41, 2.22, 5.7], "La30": [7.91, 3.8, 2.27], "La31": [2.63, 5.21, 3.99], "La32": [8.19, 7.36, 7.72], "La33": [3.39, 0.53, 8.7], "La34": [4.26, 4.6, 9.3], "La35": [6.11, 6.89, 3.51], "La36": [6.64, 1.56, 10.2], "La37": [4.27, 9.89, 1.44], "La38": [0.26, 9.96, 1.12], "La39": [6.11, 10.17, 5.12], "La40": [1.37, 2.98, 7.09], "La41": [5.64, 3.54, 5.38], "La42": [11.8, 8.23, 9.05], "O44": [7.26, 10.16, 7.38], "O45": [4.51, 9.83, 7.01], "O48": [9.65, 2.26, 3.18], "O49": [8.93, 7.1, 5.47], "O50": [3.19, 4.47, 7.32], "O51": [7.5, 2.88, 6.93], "O52": [4.22, 8.22, 10.88], "O53": [6.27, 10.72, 2.68], "O55": [3.04, 2.9, 4.85], "O56": [4.4, 2.33, 9.82], "O57": [4.61, 8.85, 3.73], "O59": [0.04, -0.04, 8.38], "O60": [3.81, 6.48, 2.3], "O61": [8.49, 5.21, 8.71], "O64": [2.5, 9.31, 8.65], "O65": [7.6, 4.84, 4.42], "O66": [1.98, 5.83, 9.21], "O68": [1.19, 1.87, 2.21], "O69": [12.04, 1.4, 5.88], "O71": [5.43, -0.25, 9.52], "O72": [1.3, 8.29, 10.94], "O73": [11.17, -0.19, 3.09], "O76": [5.95, 4.95, 2.14], "O77": [0.95, 5.14, 6.3], "O78": [2.55, 10.66, -0.16], "O79": [8.61, 10.91, 4.32], "O80": [8.75, 0.23, 9.76], "O87": [1.66, 1.92, 9.48], "O88": [9.69, 8.98, 8.2], "O89": [6.25, 7.82, 5.83], "O90": [1.84, 7.36, 4.23], "O92": [3.67, 7.08, 7.14], "O93": [6.06, 5.3, 7.35], "O94": [4.41, 1.23, 1.64], "O96": [6.06, 8.05, 8.81], "O97": [9.82, 0.39, 7.0], "O99": [1.28, 7.63, 7.09], "O101": [8.88, -0.16, 1.42], "O102": [7.01, 2.02, 1.09], "O104": [6.48, 2.28, 3.76], "As105": [3.67, 1.32, 5.72]}}, {"charge": "0", "unpaired_electrons": 1, "carriers": "on or beside the defect", "formation_energy_in_r2scan_ev": 5.84, "bonds_of_the_added_As": "La at 3.03, La at 3.04, La at 3.07, La at 3.23, La at 3.45 Å", "atoms_with_most_spin": [{"atom": "As105", "spin": 0.73}], "unpaired_electrons_tried_in_either_method": [1], "starts": {"HSE06": 1, "r²SCAN": 21}, "largest_force_ev_per_angstrom": 0.014, "relaxed_positions_of_atoms_that_moved_over_0.15_angstrom": {"Al2": [2.87, 8.86, 3.99], "Al3": [4.71, 5.42, 1.03], "Al4": [6.09, 1.46, 2.25], "Al5": [9.6, 0.58, 2.97], "Al6": [5.76, 9.6, 8.22], "Al7": [11.45, -0.11, 6.91], "Al8": [9.16, 5.59, 4.73], "Al9": [7.31, 4.18, 8.09], "Al11": [2.14, 6.0, 7.44], "Al12": [6.03, 7.81, 10.6], "Al13": [5.21, 6.5, 6.42], "Al15": [3.01, 8.68, 7.07], "Al17": [8.75, 10.47, 8.18], "Al18": [7.43, 9.77, 1.86], "Al21": [2.77, 9.03, 10.32], "La22": [1.28, 0.74, 4.06], "La24": [2.57, 2.21, 0.21], "La27": [9.54, 2.19, 5.76], "La29": [11.88, 3.27, 2.38], "La30": [8.08, 3.83, 2.24], "La31": [2.53, 5.25, 4.08], "La32": [8.2, 7.34, 7.76], "La33": [3.37, 0.53, 8.5], "La34": [4.25, 4.6, 9.17], "La35": [6.05, 6.85, 3.43], "La36": [6.48, 1.54, 10.31], "La37": [4.25, 10.0, 1.42], "La38": [0.27, 10.12, 1.1], "La39": [6.13, 10.08, 5.11], "La40": [1.22, 3.01, 6.88], "La41": [5.86, 3.53, 5.4], "La42": [11.79, 8.25, 9.11], "O43": [11.36, 2.68, 8.49], "O44": [7.24, 10.09, 7.36], "O48": [9.78, 2.31, 3.22], "O49": [9.0, 7.11, 5.55], "O50": [3.13, 4.42, 7.1], "O51": [7.6, 2.91, 6.95], "O52": [4.21, 8.28, 10.94], "O53": [6.26, 10.79, 2.68], "O55": [1.36, 3.18, 4.17], "O56": [4.33, 2.34, 9.59], "O57": [4.58, 8.84, 3.7], "O59": [0.02, -0.12, 8.39], "O60": [3.84, 6.27, 2.28], "O61": [8.5, 5.21, 8.78], "O62": [12.5, 3.85, 11.53], "O64": [2.54, 9.31, 8.64], "O65": [7.62, 4.89, 4.38], "O66": [2.06, 5.78, 9.19], "O68": [1.13, 1.46, 1.87], "O69": [11.91, 1.29, 5.94], "O71": [5.35, -0.26, 9.44], "O72": [1.3, 8.33, 10.95], "O73": [11.17, -0.17, 3.16], "O75": [2.17, 9.87, 2.74], "O76": [6.18, 5.06, 1.89], "O77": [0.84, 5.21, 6.41], "O78": [2.54, 10.71, -0.21], "O79": [8.61, 11.01, 4.33], "O80": [8.61, 0.18, 9.81], "O81": [6.41, 9.07, 0.63], "O83": [7.99, 8.41, 2.82], "O84": [10.23, 4.56, 5.73], "O87": [1.61, 1.89, 9.31], "O88": [9.65, 8.97, 8.29], "O89": [6.26, 7.74, 5.78], "O91": [8.77, 4.9, 0.22], "O92": [3.68, 7.02, 7.08], "O93": [6.09, 5.27, 7.37], "O94": [4.67, 1.33, 1.22], "O95": [3.44, 4.46, 0.27], "O96": [6.08, 8.04, 8.84], "O97": [9.76, 0.33, 7.06], "O98": [7.84, 7.14, 10.52], "O99": [1.31, 7.65, 7.11], "O100": [4.78, 5.57, 4.96], "O101": [8.92, -0.21, 1.47], "O102": [7.29, 2.0, 1.09], "O104": [6.45, 2.46, 3.59], "As105": [3.87, 1.24, 5.56]}}, {"charge": "−1", "unpaired_electrons": 0, "lowest_of_the_charges_tried_at_fermi_levels": "above 2.92 eV", "formation_energy_in_r2scan_ev": 7.87, "correction_included_in_hse06_ev": -0.06, "bonds_of_the_added_As": "La at 2.91, La at 2.95, La at 3.03, La at 3.16, La at 3.40 Å", "unpaired_electrons_tried_in_either_method": [0], "starts": {"HSE06": 1, "r²SCAN": 11}, "largest_force_ev_per_angstrom": 0.013, "relaxed_positions_of_atoms_that_moved_over_0.15_angstrom": {"Al3": [4.7, 5.39, 1.04], "Al4": [6.13, 1.46, 2.26], "Al5": [9.61, 0.59, 2.94], "Al6": [5.77, 9.57, 8.23], "Al7": [11.44, -0.14, 6.89], "Al8": [9.17, 5.62, 4.7], "Al9": [7.31, 4.18, 8.08], "Al11": [2.13, 5.99, 7.45], "Al12": [6.03, 7.81, 10.63], "Al13": [5.19, 6.49, 6.41], "Al15": [2.99, 8.66, 7.1], "Al17": [8.74, 10.46, 8.17], "Al18": [7.44, 9.77, 1.85], "La22": [1.35, 0.78, 4.06], "La24": [2.58, 2.17, 0.14], "La27": [9.53, 2.17, 5.72], "La29": [11.88, 3.26, 2.34], "La30": [8.1, 3.84, 2.23], "La31": [2.53, 5.19, 4.06], "La33": [3.45, 0.57, 8.33], "La34": [4.25, 4.61, 9.17], "La35": [6.05, 6.85, 3.45], "La36": [6.47, 1.54, 10.32], "La37": [4.24, 10.01, 1.44], "La38": [0.29, 10.13, 1.11], "La39": [5.99, 10.15, 5.14], "La40": [1.24, 3.0, 6.85], "La41": [5.87, 3.52, 5.37], "La42": [11.77, 8.25, 9.1], "O43": [11.37, 2.67, 8.48], "O44": [7.22, 10.08, 7.36], "O48": [9.8, 2.32, 3.18], "O49": [9.0, 7.14, 5.52], "O50": [3.1, 4.43, 7.15], "O51": [7.62, 2.92, 6.95], "O52": [4.21, 8.3, 10.92], "O53": [6.27, 10.79, 2.69], "O55": [1.21, 3.22, 4.15], "O56": [4.34, 2.34, 9.54], "O57": [4.56, 8.83, 3.7], "O59": [-0.05, -0.16, 8.4], "O60": [3.82, 6.26, 2.26], "O61": [8.48, 5.23, 8.78], "O62": [12.51, 3.86, 11.47], "O64": [2.52, 9.37, 8.63], "O65": [7.61, 4.97, 4.33], "O66": [2.05, 5.79, 9.21], "O68": [1.17, 1.49, 1.85], "O69": [11.93, 1.26, 5.93], "O71": [5.35, -0.25, 9.41], "O73": [11.19, -0.15, 3.13], "O76": [6.16, 5.02, 1.91], "O77": [0.82, 5.2, 6.43], "O78": [2.54, 10.71, -0.14], "O79": [8.65, 11.03, 4.31], "O80": [8.62, 0.19, 9.8], "O81": [6.4, 9.09, 0.63], "O83": [8.03, 8.39, 2.77], "O84": [10.19, 4.57, 5.72], "O87": [1.62, 1.82, 9.24], "O88": [9.61, 8.96, 8.3], "O89": [6.25, 7.72, 5.79], "O91": [8.79, 4.89, 0.21], "O92": [3.67, 7.0, 7.12], "O93": [6.08, 5.26, 7.37], "O94": [4.71, 1.33, 1.21], "O95": [3.45, 4.43, 0.26], "O96": [6.1, 8.02, 8.86], "O97": [9.74, 0.31, 7.04], "O98": [7.84, 7.14, 10.57], "O99": [1.3, 7.63, 7.13], "O100": [4.76, 5.57, 4.95], "O101": [8.92, -0.2, 1.45], "O102": [7.3, 2.01, 1.08], "O103": [12.77, 5.47, 2.63], "O104": [6.61, 2.42, 3.61], "As105": [3.88, 1.39, 5.45]}}]}